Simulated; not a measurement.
{"formula": "C10H14", "space_group": "P2_1/c", "property": "Bader charges", "method": {"name": "r²SCAN+rVV10, with Bader's analysis of the density", "program": "our DFT code", "known_error": "In our tests on over 100 crystals, our DFT code's and VASP's mean charges of an element differed by 0.01 e in the median, and by about 0.3 e at most, in perchlorates, where our DFT code's match a calculation with all the electrons."}, "notes": ["Sites are numbered by element in the order of the structure's list, and are given only where an element's atoms differ by 0.05 e or more.", "A Bader charge is not an oxidation state: in a salt it's usually smaller, and in an alloy it also counts how the atoms share the space.", "Our own script averages the atoms' charges, and gives any maximum of the density on a bond between two like atoms of a non-metal or metalloid to those atoms.", "The remaining notes are on the crystal's structure and ground state.", "In a crystal of molecules, the gap in r²SCAN+rVV10 was typically 35 to 45% narrower than by G₀W₀ in our tests."], "structure": {"cell": {"a": 4.643, "b": 15.292, "c": 7.107, "beta": 125.48}, "sites": [["C", "4e", 0.0283, 0.1316, 0.1821], ["C", "4e", 0.0411, 0.5855, 0.1938], ["C", "4e", 0.1056, 0.5379, 0.068], ["C", "4e", 0.118, 0.6087, 0.5641], ["C", "4e", 0.2699, 0.2098, 0.2784], ["H", "4e", 0.0985, 0.0904, 0.9232], ["H", "4e", 0.1306, 0.2317, 0.676], ["H", "4e", 0.2479, 0.6657, 0.6756], ["H", "4e", 0.3294, 0.5542, 0.0627], ["H", "4e", 0.3065, 0.555, 0.6293], ["H", "4e", 0.373, 0.2228, 0.4576], ["H", "4e", 0.4927, 0.1988, 0.2673]], "relaxed_in": "r²SCAN+rVV10", "starting_structure": "a measured one from the Crystallography Open Database"}, "values": {"mean_charges_e": {"C": -0.05, "H": 0.04}, "charges_of_unlike_sites_e": {"C1": 0.18, "C2": -0.54, "C3": 0.15, "C4": -0.01, "C5": -0.02, "H1": 0.03, "H2": 0.03, "H3": 0.02, "H4": 0.07, "H5": 0.04, "H6": 0.02, "H7": 0.03}, "mean_basin_volumes_Å3": {"C": 11.3, "H": 6.6}}, "ground_state": {"method": "r²SCAN+rVV10", "program": "our DFT code", "energy_above_hull_meV_per_atom": 209, "magnetic_order": "none"}, "notes_on_the_results": {"notes": ["The remaining notes are on the crystal's structure and ground state.", "Its volume ends 9% smaller and its cell's b ends 6% shorter than in the measured structure from which it began. The calculation leaves out thermal and zero-point expansion."]}, "run_times": {"this_property": ["Our DFT code, r²SCAN+rVV10 single point with Bader charges (48 atoms, 96 k-points): 24 s on 16 vCPUs (Intel Xeon)."]}}